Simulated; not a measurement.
{"fragment": "H2", "formula": "H2", "face": "PtSi(011)", "about": "Part of a network of reactions for the thermal atomic layer deposition of PtSi on itself. The slab was cut from the crystal at rev-vdW-DF2's lattice (a = 5.657, b = 3.626, c = 5.967 Å), and is 8.2 Å thick, with its lowest 50% of atoms held and Si outermost. In rev-vdW-DF2 it had the lowest surface energy of 37 endings of 9 low-index faces that aren't polar, each in its smallest cell, at chemical potentials midway between those of the film's equilibria with its two neighbouring solids. In rev-vdW-DF2's tests of this slab with Cl, CO and an adatom, a finer k-mesh than the energies' moved an energy of adsorption by up to 0.02 eV (1.4%), and more held layers by 0.11 eV (9.7%), where the percentages are of those energies' mean size.", "method": "Plane-wave PAW DFT. rev-vdW-DF2 made the structures and vibrations, from starts that learned potentials proposed, and r²SCAN+rVV10, optB88-vdW and RPBE are single points on those structures. optB88-vdW is close kin to rev-vdW-DF2, so their agreement shows little, and RPBE has no dispersion, so it binds large fragments too weakly. A star marks what is adsorbed. Each fragment is alone in its cell on a clean face, where a film that grows is crowded and rough. Energies are electronic, with no zero-point energy unless they say so. The slab is Pt48Si48, with its lowest 48 atoms held, in a cell of 1.58 nm² by 25 Å, with a dipole correction. Its k-mesh is 2×2 shifted for structures and 2×2 shifted for energies, which are extrapolated from a Gaussian smearing of 0.2 eV. Each energy had a search for lower electronic states. rev-vdW-DF2's also tested for a magnet, and the other methods have spin only where it found one. Free molecules and solids were relaxed in rev-vdW-DF2 too, in cells and meshes of their own, and each method has one cutoff for them and the slab. Atoms count as bonded within 1.22 times the sum of their covalent radii plus 0.1 Å, and hollows of different stacking aren't told apart. Wavenumbers are with the slab held still, so by the reduced mass the stretch of a bond to one of its atoms is too low, by up to about half where that atom is much the lighter.", "search": "The learned potential PET-MAD relaxed 40 starts, which were made by bringing the free molecule down onto the face, so a form that lies behind a barrier isn't among them. It then tried 16 changes to the lowest. Another learned potential relaxed 48 more starts. DFT relaxed 5 of the proposed structures.", "known_errors": ["Against 9 binding energies of H, O and small molecules on Ru, Rh and Ir, derived from measurements, the mean absolute error was 0.33 eV (29% of the mean size) in rev-vdW-DF2, 0.49 (43%) in r²SCAN+rVV10, 0.33 (29%) in optB88-vdW and 0.29 (25%) in RPBE. In rev-vdW-DF2, all of them were too strong. RPBE's error is mostly that of NH₃ and two alkanes, which it binds too weakly or not at all. In rev-vdW-DF2, 7 differences between them of over 0.2 eV (0.61 on average) were 25% off, and 100% had the right sign. So rev-vdW-DF2 missed our pass mark (0.2 eV and 25%, with differences under 50% off and 85% right in sign). Trends between faces are barely tested. No measured case had a halogen, a precursor or a large ligand, or was on Mo or a compound.", "A random 75 early fragments were searched again, about three times as hard and from another seed. In rev-vdW-DF2 that found a state over 0.1 eV lower (3% of a mean formation energy) in 6 of them, by at most 0.8 eV. The larger ones among them had had about 50 to 65 starts on PET-MAD, where later ones have 112."], "adsorption_energy_eV": {"reaction": "H2(g) → H2*", "rev-vdW-DF2": -0.05, "r²SCAN+rVV10": -0.05, "optB88-vdW": -0.07, "RPBE": 0.01, "range": "0.08 eV, of values near zero (0.02 eV without RPBE)", "signs": "too near zero to tell"}, "desorption": {"about": "Whole, by detailed balance with an ideal gas, assuming that every collision sticks with no barrier, on 15 sites a nm². It may react sooner. The adsorbate's atoms vibrate harmonically on a rigid slab, with imaginary modes and those under 50 cm⁻¹ raised to that, which understates the entropy of what is loosely bound.", "°C": [200, 300, 400], "rev-vdW-DF2_zero_point_change_on_adsorbing_eV": 0.03, "free_energy_of_adsorption_at_10_Pa_eV": {"rev-vdW-DF2": [0.66, 0.8, 0.93], "optB88-vdW": [0.64, 0.78, 0.91]}, "log10_rate_constant_per_s": {"rev-vdW-DF2": [11.8, 11.7, 11.6], "optB88-vdW": [11.6, 11.5, 11.5], "range": [0.2, 0.2, 0.1]}, "unbound_at_this_structure_or_too_weakly_bound_for_a_rate_in": ["r²SCAN+rVV10", "RPBE"]}, "in_rev-vdW-DF2": {"bonded": "no bond to the slab", "bonds_to_the_slab_Å": "none, and the nearest contact is 3.62 Å", "own_bonds_Å": {"H1–H2": 0.75}, "bader_charge_e": -0.01, "bader_charges_e": {"H1": -0.01, "H2": -0.01}, "work_function_eV": {"clean": 5.07, "with_it": 5.06}, "largest_move_of_a_slab_atom_Å": 0.01, "wavenumbers_cm-1": "69 87 122 144 147 4273", "structure_Å": "H1 0.00 0.00 2.34; H2 0.03 0.01 3.10"}, "run_times": ["a search for a fragment's poses with the learned potential PET-MAD (98 atoms): 103 s on 16 vCPUs (AMD EPYC).", "relaxations with a learned potential, and not DFT (98 atoms): 3 s on one shared H100.", "rev-vdW-DF2 relaxation of a slab, 6 runs (96 to 98 atoms): 43 to 504 s each on 16 vCPUs (AMD EPYC, Intel Xeon).", "rev-vdW-DF2 single point on a slab, with a search for lower electronic states, 3 runs (96 to 98 atoms): 25 to 295 s each on 16 vCPUs (AMD EPYC).", "r²SCAN+rVV10 single point on a slab, with a search for lower electronic states, 2 runs (96 to 98 atoms): 137 to 158 s each on 16 vCPUs (AMD EPYC).", "optB88-vdW single point on a slab, with a search for lower electronic states, 2 runs (96 to 98 atoms): 42 to 45 s each on 16 vCPUs (AMD EPYC).", "RPBE single point on a slab, with a search for lower electronic states, 2 runs (96 to 98 atoms): 25 to 69 s each on 16 vCPUs (AMD EPYC, Intel Xeon).", "rev-vdW-DF2 force constants of an adsorbate by finite differences in the DFT code (98 atoms): 956 s on 16 vCPUs (Intel Xeon)."]}